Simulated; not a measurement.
{"formula": "BaPO3F", "space_group": "P2_1/c", "property": "surface energy and band edges", "of": {"face": "(1 1 0)", "termination": "F, with O at 0.36 Å and O at 0.63 Å beneath it as cut"}, "method": {"name": "r²SCAN on a slab, with HSE06 for the band edges that are marked so", "program": "dft", "known_error": "In our tests on ten faces, ionisation energies were on average 0.4 eV off in HSE06 and 0.8 in r²SCAN, and up to 1.1 and 1.7 too low (MgO), and seven faces' affinities 0.3 and 0.4 eV off on average, and up to 0.9 and 1.2; the surface energy is untested."}, "notes": ["The band edges are the crystal's own, and leave out the face's states in the gap.", "The cut isn't flat, but goes round some atoms.", "The slab is bare and stoichiometric. A learned potential (PET-OMat) chose its cut and starting positions, from which r²SCAN relaxed it, with its middle held. A reconstruction may have been missed.", "The remaining notes are on the crystal's structure and ground state.", "The gap in r²SCAN is typically 20 to 30% too narrow, by our tests."], "caution": "Some of these results are doubtful; see the notes after them.", "values": {"surface_energy_J_per_m2": 0.37, "ionisation_energy_eV": 7.17, "electron_affinity_eV": 0.93, "ionisation_energy_hse06_eV": 8.02, "electron_affinity_hse06_eV": 0.7, "gap_at_face_eV": 5.52, "filled_surface_states_above_valence_top_eV": 0.55, "empty_surface_states_below_conduction_bottom_eV": 0.17, "tensile_surface_stress_averaged_over_directions_N_per_m": 0.5, "outer_atoms_move_out_from_slab_middle_A": {"F": 0.11}}, "structure": {"cell": {"a": 9.307, "b": 8.716, "c": 9.178, "beta": 104.63}, "sites": [["Ba", "4e", 0.0263, 0.1768, 0.1905], ["Ba", "4e", 0.4307, 0.6778, 0.7897], ["P", "4e", 0.2221, 0.5715, 0.0321], ["P", "4e", 0.2774, 0.0578, 0.9805], ["O", "4e", 0.114, 0.0932, 0.9164], ["O", "4e", 0.1446, 0.6873, 0.1074], ["O", "4e", 0.164, 0.5666, 0.8624], ["O", "4e", 0.3237, 0.5993, 0.4424], ["O", "4e", 0.3338, 0.1023, 0.1442], ["O", "4e", 0.3895, 0.5723, 0.0853], ["F", "4e", 0.1763, 0.0934, 0.5859], ["F", "4e", 0.3582, 0.1786, 0.8933]], "relaxed_in": "r²SCAN", "starting_structure": "a calculated one from the Materials Project", "slab": {"atoms": 144, "thickness_A": 18.8, "surface_cell": {"a": 9.18, "b": 12.75, "gamma": 100.6}}}, "ground_state": {"method": "r²SCAN", "program": "dft", "energy_above_hull_meV_per_atom": 0, "magnetic_order": "none"}, "notes_on_the_results": {"notes": ["The lowest of the face's empty states lies only 1.11 eV under the vacuum level, and so may reach well outside the face.", "The gap is wider than any in our tests, so the band edges may be off by more than in those.", "The cut breaks 10.4 Ba–O (2.76 to 3.07 Å) and 3.5 Ba–F (2.75 to 2.89 Å) bonds per nm², besides 1.7 Ba–F (3.32 Å) contacts, for the two new faces together."]}, "run_times": {"this_property": ["The learned potential PET-OMat, first guess at the structure, which DFT may not use (48 atoms): 23 s on 4 vCPUs (AMD EPYC).", "The learned potential PET-OMat, screening and relaxations of candidate slabs, 5 runs: from 3.7 min (at most 128 atoms, 1 face) to 18 min (at most 128 atoms, 8 faces) on 16 vCPUs (AMD EPYC), summing to 49 min.", "r²SCAN relaxation in a fixed cell, 6 runs (4 k-points, cell with vacuum): from 47 s (96 atoms, 6 steps) to 2.3 min (144 atoms, 8 steps) on 16 vCPUs (Intel Xeon), summing to 9.5 min.", "r²SCAN single point, 12 runs: from 10 s (48 atoms, 24 k-points) to 80 s (144 atoms, 6 k-points, cell with vacuum) on 16 vCPUs, summing to 8.8 min.", "r²SCAN single point with band energies, 4 runs: from 5 s (48 atoms, 12 k-points, bands at 1 k-point) to 5.3 min (144 atoms, 6 k-points, bands at 17 k-points, cell with vacuum) on 16 vCPUs, summing to 15 min.", "r²SCAN single point with band energies (48 atoms, 8 k-points, bands at 1 k-point): 20 s on 4 vCPUs (Intel Xeon).", "HSE06 single point with band energies (48 atoms, 8 k-points, bands at 1 k-point): 26 s on 32 vCPUs (Intel Xeon).", "HSE06 single point, 3 runs (96 atoms, cell with vacuum): from 2.0 min (2 k-points) to 4.4 min (4 k-points) on 16 vCPUs (Intel Xeon), summing to 9.9 min.", "Together these used 25 vCPU-hours.", "These runs were for 3 cuts of its faces together."]}}